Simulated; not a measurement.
{"series": "W on Si's site in ordered SiGe, at each charge, as a scatterer of heat", "what_changes": "the charge", "about": "These values are gathered from the members' own records, and the series may have further members that aren't given here. A pair of members is compared in the methods that have both. The methods disagree on it if two put it in opposite orders, each by more than any stated margin, and it's otherwise too close to tell if one is within that margin. Signs are counted likewise. A percentage is null where the mean size is within the margin. Agreement between methods doesn't show that they're right.", "quantities": [{"quantity": "the thermal resistivity that 1e20 defects per cm³ add at 300 K, in m K/kW", "methods_and_checks": ["Each value is from VASP's force constants in that method, our T-matrix for one defect, and phono3py's Boltzmann equation, with our own sum over the three lowest branches. HSE06 and PBEsol take part of their force constants from r²SCAN, so the three aren't independent. Scattering by free carriers is left out, and for dopants that give them the measured added resistivity is typically four times r²SCAN's. For other impurities r²SCAN's is typically off by a factor of 1.6, either way. Both missed our pass mark of 1.5. Defects nearly always lower the conductivity, so the tally of signs says little here."], "members": [{"member": "a charge of 0", "r²SCAN": 18.3, "HSE06": 17.3, "PBEsol": 19.6}, {"member": "a charge of −1", "note": "It's rough in r²SCAN and HSE06, for a reason that its own record gives.", "r²SCAN": 20.2, "HSE06": 18.9}], "agreement": {"all methods": {"on_each_member's_sign": {"agree": 2, "disagree": 0}, "on_each_pair's_order": {"agree": 1, "disagree": 0}}, "HSE06 against r²SCAN": {"on_each_member's_sign": {"agree": 2, "disagree": 0}, "on_each_pair's_order": {"agree": 1, "disagree": 0}, "mean_difference": -1.15, "mean_absolute_difference_as_percent_of_the_mean_size": 6.0, "mean_absolute_difference_in_changes_between_members_as_percent_of_their_mean_size": 15.8}}}, {"quantity": "the fall in the conductivity, as a mean over directions, at 300 K with 1e20 defects per cm³, in per cent", "methods_and_checks": ["Each value is from VASP's force constants in that method, our T-matrix for one defect, and phono3py's Boltzmann equation, with our own sum over the three lowest branches. HSE06 and PBEsol take part of their force constants from r²SCAN, so the three aren't independent. Scattering by free carriers is left out, and for dopants that give them the measured added resistivity is typically four times r²SCAN's. For other impurities r²SCAN's is typically off by a factor of 1.6, either way. Both missed our pass mark of 1.5. Defects nearly always lower the conductivity, so the tally of signs says little here."], "members": [{"member": "a charge of 0", "r²SCAN": 70.0, "HSE06": 69.8, "PBEsol": 67.8}, {"member": "a charge of −1", "note": "It's rough in r²SCAN and HSE06, for a reason that its own record gives.", "r²SCAN": 72.1, "HSE06": 71.6}], "agreement": {"margin": 1.0, "all methods": {"on_each_member's_sign": {"agree": 2, "disagree": 0}, "on_each_pair's_order": {"agree": 1, "disagree": 0}}, "HSE06 against r²SCAN": {"on_each_member's_sign": {"agree": 2, "disagree": 0}, "on_each_pair's_order": {"agree": 1, "disagree": 0}, "mean_difference": -0.35, "mean_absolute_difference_as_percent_of_the_mean_size": 0.5, "mean_absolute_difference_in_changes_between_members_as_percent_of_their_mean_size": 14.3}}}, {"quantity": "the guest's mean stiffness against being moved alone, as a change in per cent from that of the atom that it replaces", "methods_and_checks": ["Each value is from VASP's force constants in that method, our T-matrix for one defect, and phono3py's Boltzmann equation, with our own sum over the three lowest branches. HSE06 and PBEsol take part of their force constants from r²SCAN, so the three aren't independent. Scattering by free carriers is left out, and for dopants that give them the measured added resistivity is typically four times r²SCAN's. For other impurities r²SCAN's is typically off by a factor of 1.6, either way. Both missed our pass mark of 1.5."], "members": [{"member": "a charge of 0", "r²SCAN": 24.0, "HSE06": 19.0, "PBEsol": 29.0}, {"member": "a charge of −1", "note": "It's rough in r²SCAN and HSE06, for a reason that its own record gives.", "r²SCAN": 39.0, "HSE06": 42.0}], "agreement": {"margin": 2.0, "all methods": {"on_each_member's_sign": {"agree": 2, "disagree": 0}, "on_each_pair's_order": {"agree": 1, "disagree": 0}}, "HSE06 against r²SCAN": {"on_each_member's_sign": {"agree": 2, "disagree": 0}, "on_each_pair's_order": {"agree": 1, "disagree": 0}, "mean_difference": -1.0, "mean_absolute_difference_as_percent_of_the_mean_size": 12.7, "mean_absolute_difference_in_changes_between_members_as_percent_of_their_mean_size": 53.3}}}]}